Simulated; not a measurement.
{"formula": "TiTaV4", "space_group": "F-43m", "property": "electric field gradients and quadrupole couplings", "method": {"name": "r²SCAN", "program": "dft", "known_error": "In our tests on 74 crystals, none a known magnet or with a U, 83 quadrupole couplings lay typically 10% from the measured ones, but small ones can be far off, and in four salts with nearly degenerate d orbitals Fe's Mössbauer splittings were mostly 1.6 to 3 times too large."}, "notes": ["The gradients are for atoms at rest. Vzz is the tensor's principal value of largest size. A coupling is the size of eQVzz/h, for the isotope's tabulated quadrupole moment Q (Stone, IAEA, INDC(NDS)-0833, 2021).", "Spin–orbit coupling is left out, which can move the gradients at and beside Ta. In our tests it moved some heavy elements' by next to nothing, and Bi's in Bi₂Se₃ by over half.", "The gradients are those of the magnetic state, whose order, uneven filling of the orbitals or slight distortion can give a site a gradient or an asymmetry that the structure's symmetry forbids. Where it makes a site's atoms differ, the largest is given. An NQR line leaves out the hyperfine field of that order, which would split it."], "caution": "The crystal's structure or ground state is in some doubt; see the notes after the results.", "structure": {"cell": {"a": 7.088}, "sites": [["Ti", "4a", 0, 0, 0], ["Ta", "4c", 0.25, 0.25, 0.25], ["V", "16e", 0.625, 0.625, 0.625]], "relaxed_in": "r²SCAN", "starting_structure": "a calculated one from the Alexandria database"}, "values": {"sites": {"Ti": {"Vzz_1e21_V_per_m2": 0.0}, "Ta": {"Vzz_1e21_V_per_m2": 0.0}, "V": {"Vzz_1e21_V_per_m2": 3.04, "asymmetry": 0.0, "Vzz_axis": "along ⟨111⟩", "isotope": "51V", "quadrupole_coupling_size_MHz": 3.83, "highest_NQR_line_MHz": 0.82}}}, "ground_state": {"method": "r²SCAN", "program": "dft", "energy_above_hull_meV_per_atom": 77, "magnetic_order": "ferromagnetic", "kind_of_order_is_decided_in_this_method": false}, "notes_on_the_results": {"notes": ["Among the atoms of V, Vzz lies along 4 different directions.", "By Löwdin's projections, V's d orbitals hold 4.07 electrons, and dxy + dx²−y² − (dxz + dyz)/2 − dz² is −0.16, with z along the axis of Vzz. These counts move charge from anions to cations, so they compare only between sites with like neighbours, and to about 0.03 electron. A positive imbalance makes Vzz more positive, but uneven p orbitals, which aren't counted, often outweigh it.", "The remaining notes are on the crystal's structure and ground state.", "The magnetic order is undecided, since the lowest states are too close to rank with confidence. DFT often gives a metal weak moments that the real one lacks, so this one's may not be real."]}, "run_times": {"this_property": ["r²SCAN single point with electric field gradients, 2 runs (6 atoms, spin-polarised): 59 s (13×13×13 k-mesh) and 1.7 min (16×16×16 k-mesh) on 4 vCPUs (AMD EPYC).", "r²SCAN single point (6 atoms, 1,024 k-points, spin-polarised): 38 s on 4 vCPUs (AMD EPYC).", "Together these used 13 vCPU-minutes."]}}